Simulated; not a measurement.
{"formula": "K2PdSe10", "space_group": "Pbam", "property": "relaxed structure and ground state", "method": {"name": "RPBE", "program": "dft", "in_general": "The crystal is relaxed with density functional theory in a plane-wave PAW code, using RPBE, a GGA functional, with spin. DFT starts from a learned potential's guess (PET-MAD or PET-OMat) where that lies near the starting structure, and from the starting structure too where the guess goes far. A few collinear magnetic orders are tried wherever a moment survives, and the relaxation keeps the starting symmetry unless such an order lowers it. All this is at 0 K, for perfectly ordered crystals, without zero-point energy, spin–orbit coupling, a Hubbard U or long-range dispersion forces."}, "structure": {"cell": {"a": 9.734, "b": 18.388, "c": 11.707}, "sites": [["K", "4g", 0.1897, 0.0979, 0], ["K", "4h", 0.315, 0.398, 0.5], ["Pd", "4e", 0, 0, 0.2505], ["Se", "4g", 0.1836, 0.4043, 0], ["Se", "4h", 0.1867, 0.1683, 0.5], ["Se", "8i", 0.0288, 0.8659, 0.2274], ["Se", "8i", 0.1903, 0.6357, 0.3307], ["Se", "8i", 0.2424, 0.3376, 0.1682], ["Se", "8i", 0.2465, 0.5149, 0.2729]], "relaxed_in": "RPBE", "starting_structure": "a measured one from the Crystallography Open Database", "before_relaxation": {"space_group": "Pbam", "cell": {"a": 8.293, "b": 16.432, "c": 10.987}, "sites": [["K", "4g", 0.2224, 0.1256, 0], ["K", "4h", 0.2329, 0.3881, 0.5], ["Pd", "4e", 0, 0, 0.2515], ["Se", "4g", 0.1464, 0.4106, 0], ["Se", "4h", 0.1729, 0.1763, 0.5], ["Se", "8i", 0.0353, 0.8535, 0.2322], ["Se", "8i", 0.1555, 0.6524, 0.3329], ["Se", "8i", 0.1992, 0.3249, 0.1666], ["Se", "8i", 0.2083, 0.5175, 0.2692]]}}, "values": {"volume_Å3_per_atom": 40.3, "density_g_per_cm3": 3.09, "formation_energy_eV_per_atom": -0.375, "band_gap_eV": 1.27, "least_direct_gap_eV": 1.27, "magnetic_order": "none"}, "measured": ["The calculation began from the structure of COD 8107492 (Kim, Zeitschrift für Kristallographie - New Crystal Structures, 2023, doi:10.1515/ncrs-2023-0081)."], "notes_on_the_results": {"notes": ["Relaxed K₂PdSe₁₀: space group Pbam, 52 atoms in the primitive cell, 40.30 Å³ per atom, 3.09 g/cm³", "Neighbours: K1 and K2 have 7 Se at 3.47 to 4.10 Å and 2 Pd at 3.91 Å [more Se from 4.40 Å]. Pd has 4 Se at 2.50 Å [PdSe₄ square]. Se1, Se2, Se4 and Se5 have 2 Se at 2.39 Å (111 to 112° apart) and 1 K at 3.77 to 4.10 Å. Se3 and Se6 have 1 Se at 2.39 Å, 1 Pd at 2.50 Å (Se–Se–Pd 111°) and 2 K at 3.47 to 3.59 Å.", "The strongest bonds, judged by their lengths, form chains, and the shortest contact between those is Se–Se at 4.22 Å.", "DFT ends in this structure both from the starting structure and from a learned potential's guess.", "Formation energy: −0.375 eV per atom, from bcc K (space group Im-3m), fcc Pd (space group Fm-3m, ferromagnetic in RPBE, unlike the real metal) and trigonal Se (space group P3_121).", "Magnetism: no moments survive from a start with parallel spins.", "Band gap (RPBE): 1.27 eV, direct, at Γ."]}, "run_times": {"this_calculation": ["The learned potential PET-MAD, first guess at the structure, which DFT may not use (52 atoms): 24 s on 4 vCPUs (AMD EPYC).", "RPBE single point, 2 runs (52 atoms, 8 k-points, spin-polarised): 26 s each on 16 vCPUs (AMD EPYC).", "RPBE relaxation, 5 runs (52 atoms): from 17 s (8 k-points, 2 steps) to 1.9 min (12 k-points, 15 steps) on 16 vCPUs (AMD EPYC), summing to 4.8 min.", "RPBE single point with band energies, 2 runs (52 atoms, 8 k-points): 29 s (bands at 4 k-points) and 59 s (bands at 33 k-points) on 16 vCPUs (AMD EPYC).", "Together these used 1.9 vCPU-hours."]}}